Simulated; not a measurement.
{"formula": "CsPuF4", "space_group": "Pnma", "property": "relaxed structure and formation energy", "method": {"name": "r²SCAN+U (U = 1 eV on Pu)", "program": "dft", "known_error": "On 18 oxides and halides of Np and Pu in our tests, each left out of the fit of its elements' energies, it missed measured formation enthalpies by 0.04 eV per atom on average, but, partly against estimated enthalpies, it put some halides 0.05 to 0.27 too low."}, "notes": ["A learned potential took the relaxation's first steps, and DFT finished it. No distortion of lower symmetry was looked for, except any that an order of spins or orbitals brings, so the crystal may be unstable against one.", "The values with spin–orbit coupling rest on a further run, with no atom moved and the spins started along c. All the others leave it out.", "The hull is built from a list of measured and predicted phases of these elements, in the same method. Most of those were relaxed by a learned potential and then loosely by DFT, which in a few left the potential's cell as it was.", "The energies of the metals with a U, and of O₂, F₂ and Cl₂, each have a shift that is fitted to measured formation enthalpies.", "The density takes Pu's mass number as 244.", "A label such as F1 counts that element's sites, in the structure's order.", "The formation energy is relative to bcc Cs, Pu's fitted energy and F₂'s fitted energy.", "Our list of phases has no other structure of this formula, so none was compared.", "The moments on plutonium are the spins alone, without the orbital moment, which opposes the spin and is usually as large or larger. The real moments on plutonium, and their order, may be quite different, or they may vanish. With five 5f electrons plutonium's real moment is about 1 μB at most, and with six it is zero, so a larger spin here doesn't mean a larger real moment.", "Plutonium has no stable isotope, so this crystal is radioactive.", "The formation energy isn't corrected for spin–orbit coupling.", "In our tests on NpO₂ and PuO₂, the gap in r²SCAN+U was 0.9 to 1.4 eV too narrow (against the measured gaps in McCleskey et al., J. Appl. Phys. 113, 013515, 2013).", "r²SCAN+U can choose the wrong magnetic order, or give one to a crystal that really has none."], "caution": "Some of these results are doubtful; see the notes after them.", "structure": {"cell": {"a": 6.605, "b": 3.831, "c": 16.712}, "sites": [["Cs", "4c", 0.2281, 0.25, 0.1954], ["Pu", "4c", 0.2524, 0.25, 0.945], ["F", "4c", 0.1096, 0.25, 0.8206], ["F", "4c", 0.1145, 0.25, 0.3793], ["F", "4c", 0.1299, 0.25, 0.5388], ["F", "4c", 0.482, 0.25, 0.4491]], "relaxed_in": "r²SCAN+U (U = 1 eV on Pu)", "before_relaxation": {"source": "a calculated one from the Alexandria database", "space_group": "Pnma", "cell": {"a": 6.624, "b": 3.859, "c": 16.961}, "sites": [["Cs", "4c", 0.229, 0.25, 0.1952], ["Pu", "4c", 0.2522, 0.25, 0.9453], ["F", "4c", 0.1096, 0.25, 0.8219], ["F", "4c", 0.117, 0.25, 0.3795], ["F", "4c", 0.1264, 0.25, 0.5392], ["F", "4c", 0.4895, 0.25, 0.4496]]}}, "values": {"formation_energy_eV_per_atom": -3.788, "energy_above_hull_meV_per_atom": 13, "band_gap_eV": 1.66, "gap_is_direct": true, "least_direct_gap_eV": 1.66, "density_g_per_cm3": 7.12, "volume_Å3_per_atom": 17.62, "magnetic_order": "ferromagnetic", "kind_of_order_is_decided_in_this_method": false, "net_moment_μB_per_formula_unit": 5.0, "band_gap_with_spin_orbit_eV": 1.6, "dimensions_of_bonding": 3, "is_polar": false, "nearest_neighbours_Å": {"Pu–F": 2.28, "Cs–F": 2.84}, "neighbours": {"Cs": "9 F at 2.84 to 3.38 Å", "Pu": "9 F at 2.28 to 2.59 Å", "F1": "1 Pu at 2.28 Å and 4 Cs (2 at 2.95 and 2 at 3.03 Å)", "F2": "2 Pu at 2.38 Å (107° apart) and 2 Cs at 2.84 and 3.16 Å", "F3": "3 Pu (1 at 2.51 and 2 at 2.59 Å) and 2 Cs at 3.38 Å", "F4": "3 Pu (2 at 2.46 and 1 at 2.51 Å) and 1 Cs at 2.91 Å"}, "shortest_distances_of_other_pairs_Å": {"Cs–Cs": 3.77, "Pu–Pu": 3.83}, "lowest_mixture_of_other_formulas": [{"formula": "Cs2PuF5", "space_group": "Pnma", "share_of_atoms": 0.667, "formation_energy_eV_per_atom": -3.586, "structure_is_from": "Alexandria"}, {"formula": "PuF3", "space_group": "P6_3cm", "share_of_atoms": 0.333, "formation_energy_eV_per_atom": -4.229, "structure_is_by_analogy": true}], "energy_above_that_mixture_meV_per_atom": 13}, "notes_on_the_results": {"notes": ["Another state ties with parallel spins, which are shown by convention.", "The lowest orders that were compared lie within 1 meV per magnetic atom of each other, so in this method the crystal would order only below about 10 K, if at all, unless other pairs of spins couple more strongly.", "Through its 9 F, Pu shares faces with 2 Pu, and edges with 4 Pu. That count leaves out Cs.", "The magnetic order is undecided, since the lowest states are too close to rank with confidence.", "Occupations of the f shells' natural orbitals, out of 1 for each spin, with U = 1 eV on Pu: Pu, majority 0.99 × 4, 0.98, 0.04, 0.03 and minority 0.03 × 3, 0.02 × 2, 0.01 × 2. These 5f orbitals are found without spin–orbit coupling, which would mix them, so the real states are combinations of them.", "The electrons with a U may settle in several states, and this is the lowest that a search found in this cell.", "The band gap is direct, at the zone-boundary point k = (0, 0.5, 0.5). Both edges of the gap belong to the majority spin. The valence bands are as high at the zone-boundary point k = (0, 0.5, 0), to within 0.01 eV. Here k is in the reciprocal axes of the conventional cell."]}, "run_times": {"relaxation_and_ground_state": ["The learned potential PET-OMat, first guess at the structure, which DFT may not use (24 atoms): 15 s on 4 vCPUs (Intel Xeon).", "r²SCAN+U single point, 9 runs (24 atoms, spin-polarised): from 61 s (16 k-points, light settings) to 2.9 min (24 k-points) on 4 vCPUs (Intel Xeon), summing to 16 min.", "r²SCAN+U single point, 10 runs (spin-polarised): from 18 s (48 atoms, 8 k-points, light settings) to 11 min (48 atoms, 75 k-points) on 16 vCPUs, summing to 27 min.", "r²SCAN+U search for the lowest filling of the orbitals, 2 runs (24 atoms, 8 k-points, spin-polarised, light settings): 78 to 88 s each on 4 vCPUs (Intel Xeon).", "r²SCAN+U relaxation (24 atoms, 24 k-points, spin-polarised, 7 steps): 2.8 min on 16 vCPUs (Intel Xeon).", "r²SCAN+U single point with band energies, 3 runs (24 atoms, spin-polarised): from 34 s (16 k-points, bands at 19 k-points) to 2.9 min (150 k-points, bands at 46 k-points) on 16 vCPUs (Intel Xeon), summing to 5.7 min.", "r²SCAN+U+SOC single point with band energies (24 atoms, 16 k-points, bands at 19 k-points): 11 min on 16 vCPUs (Intel Xeon).", "Together these used 14 vCPU-hours."]}}